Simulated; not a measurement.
{"formula": "V2Ni9Pd", "space_group": "P4/mmm", "property": "magnetocrystalline anisotropy and orbital moments", "method": {"name": "r²SCAN with spin–orbit coupling, in the projected form, by second variation, summed by tetrahedra", "program": "dft", "known_error": "On 20 ferromagnetic metals in our tests, given their measured structures and orders, it had the measured easy direction for 16 and the anisotropy constant within a factor of two for 10, but another order can reverse its sign. r²SCAN has no unique form for spins that can tilt. On 60 random magnets with small cells, in the DFT code but with smearing, older PAW data and coarser k-meshes, the spin–orbit part in its multicollinear form, which we trust less, differed from the projected form's by a median of 21%, and had the other sign for 6. In the projected form, second variation came within 10% of self-consistent runs for 56 of the 58 of those that had both."}, "notes": ["The anisotropy is for 0 K, and includes the dipolar energy. We haven't tested the orbital moments against measurements."], "caution": "The crystal's structure or ground state is in some doubt; see the notes after the results.", "values": {"anisotropy_constant_MJ_per_m3": 0.13, "anisotropy_energy_meV_per_magnetic_atom": 0.11, "easy_axis": "a", "direction_is_clear_of_the_k_point_error": true, "orbital_moments_μB": {"spins along a": {"Ni1": 0.043}, "spins along c": {"Ni1": 0.046}}}, "structure": {"cell": {"a": 3.544, "c": 10.611}, "sites": [["V", "2g", 0, 0, 0.3298], ["Ni", "1c", 0.5, 0.5, 0], ["Ni", "2e", 0, 0.5, 0.5], ["Ni", "2h", 0.5, 0.5, 0.339], ["Ni", "4i", 0, 0.5, 0.1779], ["Pd", "1a", 0, 0, 0]], "relaxed_in": "r²SCAN", "starting_structure": "a calculated one from the Alexandria database"}, "ground_state": {"method": "r²SCAN", "program": "dft", "energy_above_hull_meV_per_atom": 34, "magnetic_order": "antiferromagnetic"}, "notes_on_the_results": {"notes": ["In the calculated order, spins are opposed in half of the Ni1–Ni1 pairs at 3.54 Å and in all at 5.01 Å. An element's sites are numbered as they come in the structure. The real crystal's pattern can be another.", "Spin–orbit coupling is added to the collinear state by second variation. In r²SCAN the spin moments within atomic spheres are Ni1 ±0.60 μB.", "The easiest direction is a. Spins along c cost 0.109 meV per magnetic atom more, and along b, the hardest, 0.111. The barrier between the first two is K = 0.132 MJ/m³, to within about 0.010 from the k-points and how they are summed. The order has less symmetry than the crystal, and this is for the domain whose spins are reversed by the shortest step along b and kept by that along a.", "In meV per magnetic atom, the energy along c less that along a is made of +0.113 from spin–orbit coupling in second variation with smearing, −0.004 from removing the smearing and +0.000 from the dipolar fields between the atoms (without a sample's shape). Half the change in each element's spin–orbit energy is V −0.001, Ni +0.082, Pd +0.032. That splits what two elements cause together equally between them, and would add up to the first part if second order were exact.", "Orbital moments are means over a site's atoms, projected on orthogonalised (Löwdin) atomic orbitals, in second variation, and positive where parallel to the atom's spin.", "The dipolar part is summed over the spin density of the run without spin–orbit coupling. It leaves out each atom's field on itself, taking an atom to be all the points that lie nearest to it.", "In its projected form, r²SCAN sees the spin density only along the direction that is being tested, so a tilt of the spins away from that direction has no exchange field.", "The finest k-mesh has 1,296 points. The directions' energies are summed on it by tetrahedra, which have no smearing but converge more slowly with the k-mesh. The density, the spin and orbital moments and the elements' shares have a Gaussian smearing of 0.1 eV. The PAW data and the cutoff, of 528 eV, are the defaults of the DFT code.", "The remaining notes are on the crystal's structure and ground state.", "Only some starts reach its moments, and DFT often gives such a metal moments that the real one lacks, so this one's may not be real."]}, "run_times": {"this_property": ["r²SCAN single point (24 atoms, 162 k-points, spin-polarised): 60 s on 16 vCPUs (Intel Xeon).", "NumPy and SciPy, dipolar sum over the spin density: 9 s on 16 vCPUs (Intel Xeon).", "r²SCAN single point with force-theorem magnetic anisotropy, continued from the converged state (24 atoms, 162 k-points, 1,296-point k-mesh for the non-self-consistent bands, spin-polarised): 8.0 min on 16 vCPUs (Intel Xeon).", "Together these used 2.4 vCPU-hours."]}}